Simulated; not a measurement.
{"formula": "C15H18ClNO2", "space_group": "P-1", "property": "electric field gradients and quadrupole couplings", "method": {"name": "r²SCAN+rVV10", "program": "dft", "known_error": "In our tests on 74 crystals, 83 quadrupole couplings of various elements lay typically 10% from the measured ones, and within 25% four times in five, though small ones can be far off."}, "notes": ["The gradients are for atoms at rest. Vzz is the tensor's principal value of largest size. A coupling is the size of eQVzz/h, for the isotope's tabulated quadrupole moment Q (Stone, IAEA, INDC(NDS)-0833, 2021). A site's number counts its element's sites in the structure's order.", "Our tests had no ²H, and no ¹⁴N in a molecule. Where water or a CH₃, NH₃ or NH₄ group turns, a measured coupling is an average, and can be far smaller.", "The remaining notes are on the crystal's structure and ground state.", "In a crystal of molecules, the gap in r²SCAN+rVV10 was typically 35 to 45% narrower than by G₀W₀ in our tests."], "caution": "Some of these results are doubtful; see the notes after them.", "values": {"sites": {"C1": {"Vzz_1e21_V_per_m2": 2.74, "asymmetry": 0.45}, "C2": {"Vzz_1e21_V_per_m2": -0.33, "asymmetry": 0.64}, "C3": {"Vzz_1e21_V_per_m2": 5.77, "asymmetry": 0.17}, "C4": {"Vzz_1e21_V_per_m2": 3.41, "asymmetry": 0.98}, "C5": {"Vzz_1e21_V_per_m2": 2.64, "asymmetry": 0.23}, "C6": {"Vzz_1e21_V_per_m2": 0.64, "asymmetry": 0.9}, "C7": {"Vzz_1e21_V_per_m2": 2.49, "asymmetry": 0.21}, "C8": {"Vzz_1e21_V_per_m2": 0.37, "asymmetry": 0.37}, "C9": {"Vzz_1e21_V_per_m2": 0.72, "asymmetry": 0.91}, "C10": {"Vzz_1e21_V_per_m2": -2.91, "asymmetry": 0.25}, "C11": {"Vzz_1e21_V_per_m2": 0.72, "asymmetry": 0.87}, "C12": {"Vzz_1e21_V_per_m2": 2.23, "asymmetry": 0.18}, "C13": {"Vzz_1e21_V_per_m2": 0.72, "asymmetry": 0.73}, "C14": {"Vzz_1e21_V_per_m2": -0.58, "asymmetry": 0.79}, "C15": {"Vzz_1e21_V_per_m2": 3.6, "asymmetry": 0.71}, "H1": {"Vzz_1e21_V_per_m2": 2.69, "asymmetry": 0.03, "isotope": "2H", "quadrupole_coupling_size_MHz": 0.186, "highest_NQR_line_MHz": 0.141}, "H2": {"Vzz_1e21_V_per_m2": 2.84, "asymmetry": 0.03, "isotope": "2H", "quadrupole_coupling_size_MHz": 0.196, "highest_NQR_line_MHz": 0.149}, "H3": {"Vzz_1e21_V_per_m2": 2.8, "asymmetry": 0.03, "isotope": "2H", "quadrupole_coupling_size_MHz": 0.194, "highest_NQR_line_MHz": 0.147}, "H4": {"Vzz_1e21_V_per_m2": 2.72, "asymmetry": 0.02, "isotope": "2H", "quadrupole_coupling_size_MHz": 0.188, "highest_NQR_line_MHz": 0.142}, "H5": {"Vzz_1e21_V_per_m2": 2.69, "asymmetry": 0.02, "isotope": "2H", "quadrupole_coupling_size_MHz": 0.186, "highest_NQR_line_MHz": 0.14}, "H6": {"Vzz_1e21_V_per_m2": 2.9, "asymmetry": 0.07, "isotope": "2H", "quadrupole_coupling_size_MHz": 0.201, "highest_NQR_line_MHz": 0.154}, "H7": {"Vzz_1e21_V_per_m2": 2.77, "asymmetry": 0.01, "isotope": "2H", "quadrupole_coupling_size_MHz": 0.191, "highest_NQR_line_MHz": 0.144}, "H8": {"Vzz_1e21_V_per_m2": 2.63, "asymmetry": 0.04, "isotope": "2H", "quadrupole_coupling_size_MHz": 0.181, "highest_NQR_line_MHz": 0.138}, "H9": {"Vzz_1e21_V_per_m2": 2.71, "asymmetry": 0.01, "isotope": "2H", "quadrupole_coupling_size_MHz": 0.187, "highest_NQR_line_MHz": 0.141}, "H10": {"Vzz_1e21_V_per_m2": 2.89, "asymmetry": 0.05, "isotope": "2H", "quadrupole_coupling_size_MHz": 0.2, "highest_NQR_line_MHz": 0.152}, "H11": {"Vzz_1e21_V_per_m2": 2.65, "asymmetry": 0.02, "isotope": "2H", "quadrupole_coupling_size_MHz": 0.183, "highest_NQR_line_MHz": 0.138}, "H12": {"Vzz_1e21_V_per_m2": 2.7, "asymmetry": 0.06, "isotope": "2H", "quadrupole_coupling_size_MHz": 0.187, "highest_NQR_line_MHz": 0.143}, "H13": {"Vzz_1e21_V_per_m2": 2.74, "asymmetry": 0.01, "isotope": "2H", "quadrupole_coupling_size_MHz": 0.189, "highest_NQR_line_MHz": 0.143}, "H14": {"Vzz_1e21_V_per_m2": 2.77, "asymmetry": 0.02, "isotope": "2H", "quadrupole_coupling_size_MHz": 0.192, "highest_NQR_line_MHz": 0.145}, "H15": {"Vzz_1e21_V_per_m2": 3.26, "asymmetry": 0.21, "isotope": "2H", "quadrupole_coupling_size_MHz": 0.225, "highest_NQR_line_MHz": 0.181}, "H16": {"Vzz_1e21_V_per_m2": 2.8, "asymmetry": 0.08, "isotope": "2H", "quadrupole_coupling_size_MHz": 0.194, "highest_NQR_line_MHz": 0.149}, "H17": {"Vzz_1e21_V_per_m2": 2.83, "asymmetry": 0.02, "isotope": "2H", "quadrupole_coupling_size_MHz": 0.196, "highest_NQR_line_MHz": 0.148}, "H18": {"Vzz_1e21_V_per_m2": 2.72, "asymmetry": 0.03, "isotope": "2H", "quadrupole_coupling_size_MHz": 0.188, "highest_NQR_line_MHz": 0.142}, "O1": {"Vzz_1e21_V_per_m2": -16.9, "asymmetry": 0.21, "isotope": "17O", "quadrupole_coupling_size_MHz": 10.5, "highest_NQR_line_MHz": 3.11}, "O2": {"Vzz_1e21_V_per_m2": -15.6, "asymmetry": 0.11, "isotope": "17O", "quadrupole_coupling_size_MHz": 9.65, "highest_NQR_line_MHz": 2.89}, "N": {"Vzz_1e21_V_per_m2": -7.06, "asymmetry": 0.35, "isotope": "14N", "quadrupole_coupling_size_MHz": 3.49, "highest_NQR_line_MHz": 2.92}, "Cl": {"Vzz_1e21_V_per_m2": 34.3, "asymmetry": 0.14, "Vzz_axis": "towards a neighbouring C", "isotope": "35Cl", "quadrupole_coupling_size_MHz": 67.8, "highest_NQR_line_MHz": 34.0}}}, "structure": {"cell": {"a": 5.296, "b": 8.656, "c": 14.479, "alpha": 80.94, "beta": 87.24, "gamma": 89.1}, "sites": [["C", "2i", 0.049, 0.4358, 0.1708], ["C", "2i", 0.0386, 0.0601, 0.6152], ["C", "2i", 0.0491, 0.0098, 0.7199], ["C", "2i", 0.074, 0.5592, 0.6676], ["C", "2i", 0.1188, 0.5176, 0.7619], ["C", "2i", 0.1362, 0.8801, 0.1381], ["C", "2i", 0.1366, 0.3519, 0.3612], ["C", "2i", 0.1828, 0.929, 0.2322], ["C", "2i", 0.2287, 0.8732, 0.3991], ["C", "2i", 0.2629, 0.3468, 0.1986], ["C", "2i", 0.293, 0.807, 0.3083], ["C", "2i", 0.3042, 0.3056, 0.2942], ["C", "2i", 0.3299, 0.7695, -0.0001], ["C", "2i", 0.3701, 0.8062, 0.0972], ["C", "2i", 0.4416, 0.3067, 0.0412], ["H", "2i", -0.0208, 0.7973, 0.1454], ["H", "2i", 0.0124, 0.4691, 0.0977], ["H", "2i", 0.0944, 0.9646, 0.5773], ["H", "2i", 0.077, 0.9833, 0.0898], ["H", "2i", 0.1795, 0.153, 0.5965], ["H", "2i", 0.1716, 0.3221, 0.435], ["H", "2i", 0.2417, 0.785, 0.4614], ["H", "2i", 0.1703, 0.6896, 0.002], ["H", "2i", 0.201, 0.694, 0.3106], ["H", "2i", 0.2834, 0.4482, 0.784], ["H", "2i", 0.3145, 0.0279, 0.2205], ["H", "2i", 0.2784, 0.875, 0.9522], ["H", "2i", 0.3593, 0.9677, 0.4049], ["H", "2i", 0.4189, 0.6979, 0.1428], ["H", "2i", 0.4114, 0.7675, 0.8328], ["H", "2i", 0.4711, 0.2374, 0.3155], ["H", "2i", 0.4954, 0.789, 0.2964], ["H", "2i", 0.5324, 0.884, 0.0954], ["O", "2i", 0.2214, 0.9354, 0.7588], ["O", "2i", 0.2754, 0.3733, 0.9935], ["N", "2i", 0.4413, 0.2936, 0.1366], ["Cl", "2i", 0.2783, 0.4938, 0.5837]], "relaxed_in": "r²SCAN+rVV10", "starting_structure": "a measured one from the Crystallography Open Database"}, "ground_state": {"method": "r²SCAN+rVV10", "program": "dft", "energy_above_hull_meV_per_atom": 168, "magnetic_order": "none"}, "notes_on_the_results": {"notes": ["By Löwdin's projections, Cl's p orbital along the axis of Vzz holds 1.29 electrons, and the two across it 1.94 each on average. These counts move charge from anions to cations, so they compare only between sites with like neighbours, and to about 0.03 electron. In our tests such counts followed large changes of a gradient, but not always those of about 10%.", "Where the asymmetry is near 1, Vzz's sign and axis say little.", "The remaining notes are on the crystal's structure and ground state.", "Its volume ends 8% smaller than in the measured structure from which it began. The calculation leaves out thermal and zero-point expansion."]}, "run_times": {"this_property": ["r²SCAN+rVV10 single point with electric field gradients (74 atoms, 64 k-points): 18 s on 16 vCPUs (AMD EPYC).", "r²SCAN+rVV10 single point (74 atoms, 64 k-points): 47 s on 16 vCPUs (AMD EPYC).", "Together these used 17 vCPU-minutes."]}}